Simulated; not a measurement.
{"formula": "Au5InSb2", "space_group": "P2_1/m", "property": "Bader charges", "method": {"name": "r²SCAN, with Bader's analysis of the density", "program": "our DFT code", "known_error": "In our tests on over 100 crystals, our DFT code's and VASP's mean charges of an element differed by 0.01 e in the median, and by about 0.3 e at most, in perchlorates, where our DFT code's match a calculation with all the electrons."}, "notes": ["A Bader charge is not an oxidation state: in a salt it's usually smaller, and in an alloy it also counts how the atoms share the space.", "Our own script averages the atoms' charges, and gives any maximum of the density on a bond between two like atoms of a non-metal or metalloid to those atoms.", "Electrons between the atoms, as in an electride, count as an atom's unless the density has a maximum there.", "The values leave out spin–orbit coupling."], "structure": {"cell": {"a": 4.892, "b": 12.326, "c": 5.933, "beta": 98.09}, "sites": [["Au", "2e", 0.1402, 0.25, 0.4601], ["Au", "4f", 0.1887, 0.0353, 0.7189], ["Au", "4f", 0.3167, 0.64, 0.3735], ["In", "2e", 0.7383, 0.25, 0.0591], ["Sb", "4f", 0.3025, 0.073, 0.1926]], "relaxed_in": "r²SCAN", "starting_structure": "a calculated one from the Alexandria database"}, "values": {"mean_charges_e": {"Au": -0.31, "In": 0.67, "Sb": 0.44}, "mean_basin_volumes_Å3": {"Au": 21.6, "In": 22.9, "Sb": 23.1}}, "ground_state": {"method": "r²SCAN", "program": "our DFT code", "energy_above_hull_meV_per_atom": 100, "magnetic_order": "none"}, "run_times": {"this_property": ["Our DFT code, r²SCAN single point with Bader charges (16 atoms, 252 k-points): 48 s on 16 vCPUs (Intel Xeon)."]}}